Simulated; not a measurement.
{"formula": "KAl3(SO4)2(OH)6", "space_group": "R-3m", "property": "relaxed structure and ground state", "method": {"name": "SCAN", "program": "VASP 6.6.1", "in_general": "The crystal is relaxed with density functional theory in VASP, a plane-wave PAW code, using SCAN, a meta-GGA functional, with spin. DFT starts from a learned potential's guess (PET-MAD or PET-OMat) where that lies near the starting structure, and from the starting structure too where the guess goes far. A few collinear magnetic orders are tried wherever a moment survives, and the relaxation keeps the starting symmetry unless such an order lowers it. All this is at 0 K, for perfectly ordered crystals, without zero-point energy, spin–orbit coupling, a Hubbard U or long-range dispersion forces. VASP gives the energies, forces and stresses, and our own optimiser moves the atoms and the cell, with the stress corrected for the finite cutoff."}, "values": {"volume_Å3_per_atom": 9.22, "density_g_per_cm3": 2.87, "formation_energy_eV_per_atom": -2.037, "band_gap_eV": 6.53, "least_direct_gap_eV": 7.05, "magnetic_order": "none"}, "structure": {"cell": {"a": 6.97, "c": 17.094}, "sites": [["K", "3a", 0, 0, 0], ["Al", "9d", 0.5, 0, 0.5], ["H", "18h", 0.1366, 0.8634, 0.5538], ["S", "6c", 0, 0, 0.3043], ["O", "6c", 0, 0, 0.3895], ["O", "18h", 0.1153, 0.8847, 0.7253], ["O", "18h", 0.1261, 0.8739, 0.1401]], "relaxed_in": "SCAN", "starting_structure": "a measured one from the Crystallography Open Database", "before_relaxation": {"space_group": "R-3m", "cell": {"a": 7.02, "c": 17.223}, "sites": [["K", "3a", 0, 0, 0], ["Al", "9d", 0.5, 0, 0.5], ["H", "18h", 0.1593, 0.8407, 0.5467], ["S", "6c", 0, 0, 0.3029], ["O", "6c", 0, 0, 0.3871], ["O", "18h", 0.1155, 0.8845, 0.7266], ["O", "18h", 0.1259, 0.8741, 0.1426]]}}, "measured": ["Measured at an unlisted temperature: a = 7.020 Å and c = 17.223 Å (Neues Jahrbuch für Mineralogie, Monatshefte, page 406, 1976; COD 9009284). The relaxed volume is 2.2% smaller. In the measured cell, the relaxed fractional coordinates put every atom but H within 0.05 Å of its measured place, and every H within 0.31 Å. A measured place of H is often rough, above all where it was found with X-rays, which hardly see H and put it too near the atom that it is bonded to."], "notes_on_the_results": {"notes": ["Relaxed KAl₃(SO₄)₂(OH)₆: space group R-3m, 26 atoms in the primitive cell, 9.22 Å³ per atom, 2.87 g/cm³", "Neighbours: K has 12 O (6 at 2.82 and 6 at 2.84 Å) [distorted KO₁₂ icosahedron]. Al has 6 O (4 at 1.87 and 2 at 1.95 Å) [AlO₆ octahedron]. H has 1 O at 0.97 Å, and faces 1 O at 1.91 Å (O–H···O 178°). S has 4 O (1 at 1.46 and 3 at 1.48 Å). O1 has 1 S at 1.46 Å. O2 has 1 S at 1.48 Å, 1 Al at 1.95 Å (S–O–Al 128°) and 1 K at 2.82 Å. O3 has 1 H at 0.97 Å, 2 Al at 1.87 Å (Al–O–Al 137°) and 1 K at 2.84 Å. The shortest Al–Al distance is 3.49 Å and K–Al 3.49 Å.", "DFT ends in this structure both from the starting structure and from a learned potential's guess.", "Formation energy: −2.037 eV per atom, from bcc K (space group Im-3m), fcc Al (space group Fm-3m), H₂ molecules, orthorhombic S₈ (space group Fddd) and O₂ molecules.", "Magnetism: no moments survive from a start with parallel spins.", "Band gap (SCAN): 6.53 eV, indirect, from the zone-boundary point k = (0.5, 0, 0.5) to Γ. The least direct gap is 7.05 eV, at Γ. Here k is in the reciprocal axes of the conventional cell."]}, "run_times": {"this_calculation": ["VASP, SCAN single point, 3 runs (26 atoms): from 3.8 min (3×3×3 k-mesh, spin-polarised, light settings) to 5.3 min (108 k-points) on 4 vCPUs (AMD EPYC), summing to 13 min.", "The learned potential PET-OMat, finite-difference Hessian to precondition DFT's relaxation, 2 runs (26 atoms): 11 to 19 s each on 4 vCPUs (Intel Xeon).", "VASP, SCAN relaxation (26 atoms, 3×3×3 k-mesh, 4 steps): 3.0 min on 16 vCPUs (Intel Xeon).", "VASP, SCAN relaxation (26 atoms, 16 k-points, 13 steps): 23 min on 4 vCPUs (AMD EPYC).", "VASP, SCAN single point with band energies (26 atoms, 50 k-points, bands at 41 k-points): 6.6 min on 16 vCPUs (AMD EPYC).", "Together these used 5.0 vCPU-hours."]}}